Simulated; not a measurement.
{"formula": "C6H2Cl3I", "space_group": "P2_1/c", "property": "effective masses", "method": {"name": "r²SCAN+rVV10 without spin–orbit coupling or phonons, as the bare bands' conductivity masses, averaged over each edge's carriers at 300 K", "program": "The DFT code and BoltzTraP2 26.3.1"}, "notes": ["A carrier's mass is the harmonic mean over directions.", "The distance to the next band is the least at one k-point, among the states within 0.1 eV of the edge.", "Spin–orbit coupling on its heavy atoms can change the masses markedly.", "Values are capped at 50 mₑ. A heavier mass is only rough, and the interpolation's noise can make it far too light.", "Coordinates of k are in the reciprocal axes of the conventional cell.", "The remaining notes are on the crystal's structure and ground state.", "In a crystal of molecules, the gap in r²SCAN+rVV10 was typically 35 to 45% narrower than by G₀W₀ in our tests."], "values": {"electron_mass_mₑ": 3.7, "electron_masses_by_direction_mₑ": {"at 3° from c": 2.5, "along b": 4.9, "at 3° from the normal to the bc plane": 5.0}, "electron_density_of_states_mass_mₑ": 5.1, "effective_density_of_conduction_states_at_300_K_per_cm3": 2.8e+20, "conduction_bottom_at": "zone-boundary point k = (0.5, 0.5, −0.5)", "distance_to_the_next_conduction_band_eV": 0.0, "hole_mass_mₑ": 3.1, "hole_masses_by_direction_mₑ": {"normal to the bc plane": 1.3, "along c": 4.6, "along b": "over 50"}, "hole_density_of_states_mass_mₑ": 5.7, "effective_density_of_valence_states_at_300_K_per_cm3": 3.4e+20, "valence_top_at": "near k = (0.02, 0, 0.39)", "distance_to_the_next_valence_band_eV": 0.0}, "structure": {"cell": {"a": 3.958, "b": 21.425, "c": 9.692, "beta": 100.82}, "sites": [["C", "4e", 0.0165, 0.0727, 0.2534], ["C", "4e", 0.0663, 0.132, 0.3147], ["C", "4e", 0.0931, 0.6828, 0.2623], ["C", "4e", 0.1844, 0.5643, 0.3792], ["C", "4e", 0.2972, 0.6754, 0.3946], ["C", "4e", 0.3394, 0.6158, 0.4509], ["H", "4e", 0.2189, 0.518, 0.4238], ["H", "4e", 0.4184, 0.7154, 0.4515], ["I", "4e", 0.3615, 0.144, 0.5143], ["Cl", "4e", 0.0402, 0.7423, 0.6965], ["Cl", "4e", 0.2026, 0.0074, 0.3389], ["Cl", "4e", 0.4101, 0.1052, 0.884]], "relaxed_in": "r²SCAN+rVV10", "starting_structure": "a measured one from the Crystallography Open Database"}, "ground_state": {"method": "r²SCAN+rVV10", "program": "dft", "energy_above_hull_meV_per_atom": 237, "magnetic_order": "none"}, "notes_on_the_results": {"notes": ["Two bands meet at the conduction bottom, to within 5 meV.", "Holes, whose edge lies at a point near k = (0.02, 0, 0.39): 1.34 mₑ normal to the bc plane, 4.62 along c and 67 along b, with a harmonic mean of 3.07. Their density-of-states mass, with all bands and valleys, is 5.73 mₑ. At the edge's own wavevector, the next band lies 0.01 eV lower. Among the states within 0.1 eV of the edge, that vertical distance falls to zero."], "on_the_method": {"known_error": "We have no test on crystals of molecules or on bands as narrow as its electrons' and holes', whose masses depend strongly on the functional, and whose real carriers often hop as small polarons."}}, "run_times": {"this_property": ["r²SCAN+rVV10 single point with band energies, 6 runs (48 atoms, 12 k-points): from 12 s (bands at 35 k-points) to 2.5 min (bands at 239 k-points) on 16 vCPUs, summing to 7.9 min.", "BoltzTraP2, band interpolation and Boltzmann transport (48 atoms, 12 bands, 463 irreducible k-points): 4 s on 4 vCPUs (Intel Xeon).", "Together these used 2.1 vCPU-hours."]}}